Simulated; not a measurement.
{"formula": "KGaSnSe4", "space_group": "I222", "property": "the gap and the moments in a hybrid functional", "method": {"name": "a hybrid functional, starting from the crystal as relaxed in r²SCAN+rVV10", "program": "dft", "settings": {"hybrid": "B3LYP"}, "run_in": "B3LYP", "as_run": ["The DFT code calculated the crystal as relaxed in r²SCAN+rVV10, with no atom moved, in B3LYP, which has 20% exact exchange at every range, with parameters fitted to molecules."], "in_general": "Bands and any moments are made self-consistent in the hybrid from the ground state's magnetic order, with atoms held and without spin–orbit coupling. The less a crystal screens, the more exact exchange it needs. In our tests against 125 nonmagnetic solids' measured gaps, HSE06 was mostly nearer where PBE0 gave under 5 eV, which averaged 0.5 too wide. PBE0 was nearer above. Beyond 6.5 eV both fell short. The DFT code gives the levels and the moments, and our own scripts find the band edges among them.", "caveats": ["The real crystal is tetragonal, of the TlSe type, with Ga and Sn mixed on one site and half its K sites empty. This is an ordered model of it, in I222."]}, "notes": ["The DFT code calculated the crystal as relaxed in r²SCAN+rVV10, with no atom moved, in B3LYP, which has 20% exact exchange at every range, with parameters fitted to molecules."], "structure": {"cell": {"a": 6.434, "b": 8.118, "c": 8.126}, "sites": [["K", "2a", 0, 0, 0], ["Ga", "2c", 0, 0, 0.5], ["Sn", "2d", 0, 0.5, 0], ["Se", "8k", 0.2368, 0.1676, 0.662]], "relaxed_in": "r²SCAN+rVV10", "starting_structure": "a guess, made by ordering the partly filled sites of an entry of the Crystallography Open Database"}, "values": {"band_gap_by_B3LYP_in_eV": 2.89}, "notes_on_the_results": {"notes": ["Band gap (B3LYP): 2.89 eV, indirect, from a point near k = (0, 0.28, 0.27) to the zone-boundary point k = (0, 0, 1). The least direct gap is 2.92 eV, at the zone-boundary point k = (0, 0, 1). r²SCAN+rVV10's own gap is 1.98 eV, and direct. Here k is in the reciprocal axes of the conventional cell."]}, "run_times": {"this_calculation": ["B3LYP single point with band energies (7 atoms, 45 k-points, bands at 8 k-points): 51 s on 16 vCPUs (AMD EPYC)."]}}